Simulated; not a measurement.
{"formula": "Fe2NbAl", "space_group": "Fm-3m", "property": "Seebeck coefficient against doping and temperature", "of": {"carriers": "holes"}, "method": {"name": "Boltzmann equation at a constant relaxation time, on r²SCAN's bands with spin–orbit coupling", "program": "The DFT code and BoltzTraP2 26.3.1", "known_error": "In our tests on 18 doped crystals with gaps under 1 eV in r²SCAN, it missed 76 measured coefficients by 24 μV/K in the median, and nine in ten by under 100."}, "notes": ["BoltzTraP2 interpolated the bands from 143 k-points that symmetry leaves distinct, and misses further points near the edges by about 2 meV.", "The undoped values hang on the gap, and the coefficient above all on the assumption that electrons and holes have the same relaxation time. At 300 K they hold only for a perfect crystal, since a real one's defects can outnumber so few carriers. At 300 K the coefficient can be tens of μV/K off, since the sums count no state over 18 kT from the Fermi level.", "Each mass is that of one parabolic band with as many holes and the same conductivity or Seebeck coefficient. Those are of the holes alone, and count the undoped crystal's own among them.", "While one sign of carrier conducts, the coefficient depends on how the relaxation time changes with energy, and not on its length. The second set of values has scattering in proportion to the density of states, which in doped crystals missed measurements by more, nearly always falling short, and sometimes had the wrong sign.", "Doping only moves the Fermi level in the static crystal's bands, which is crude at 10²¹ per cm³. Phonon drag and polarons are left out, and whether the crystal can be so doped or so heated isn't calculated.", "The remaining notes are on the crystal's structure and ground state.", "r²SCAN puts the magnetic metals Cr, Fe and Co too low in energy beside many of their compounds, so one that has been made can seem unstable, most of all where that element is among its competing phases.", "In an intermetallic compound, boride, carbide or silicide of a transition metal, the gap in r²SCAN can be too wide as well as too narrow."], "caution": "Some of these results are doubtful; see the notes after them.", "structure": {"cell": {"a": 5.875}, "sites": [["Fe", "8c", 0.25, 0.25, 0.25], ["Nb", "4a", 0, 0, 0], ["Al", "4b", 0.5, 0.5, 0.5]], "relaxed_in": "r²SCAN", "starting_structure": "a calculated one from the Open Quantum Materials Database"}, "values": {"net_doping_per_cm3": [1e+18, 1e+19, 1e+20, 1e+21], "seebeck_coefficient_microvolt_per_K": {"300 K": [492, 302, 158, 73], "600 K": [402, 458, 281, 144], "900 K": [118, 230, 358, 208]}, "seebeck_coefficient_with_scattering_by_density_of_states_microvolt_per_K": {"300 K": [381, 191, 48, 16], "600 K": [324, 319, 143, 35], "900 K": [133, 194, 214, 72]}, "conductivity_over_relaxation_time_1e18_per_ohm_m_s": {"300 K": [0.065, 0.62, 5.1, 35], "600 K": [0.071, 0.42, 4.0, 30], "900 K": [0.74, 0.83, 3.1, 25]}, "undoped_seebeck_coefficient_microvolt_per_K": {"300 K": -20, "600 K": 116, "900 K": 103}, "undoped_seebeck_coefficient_with_scattering_by_density_of_states_microvolt_per_K": {"300 K": -170, "600 K": 126, "900 K": 124}, "undoped_conductivity_over_relaxation_time_1e18_per_ohm_m_s": {"300 K": 5.9e-05, "600 K": 0.053, "900 K": 0.73}, "undoped_carriers_of_each_sign_per_cm3": {"300 K": 440000000000000.0, "600 K": 7.6e+17, "900 K": 1.5e+19}, "fermi_level_below_the_valence_band_top_eV": {"300 K": [-0.08, -0.01, 0.06, 0.19], "600 K": [-0.22, -0.12, 0.0, 0.16], "900 K": [-0.24, -0.22, -0.09, 0.11]}, "conductivity_mass_in_electron_masses": {"300 K": [0.44, 0.45, 0.55, 0.81], "600 K": [0.66, 0.67, 0.71, 0.92], "900 K": [0.93, 0.93, 0.95, 1.1]}, "seebeck_mass_in_electron_masses": {"300 K": [0.99, 1.0, 1.4, 2.5], "600 K": [1.8, 1.9, 2.0, 2.9], "900 K": [2.8, 2.8, 2.8, 3.4]}, "highest_power_factor_over_relaxation_time_1e10_W_per_m_K2_s": {"300 K": 19, "600 K": 63, "900 K": 110}, "doping_at_that_power_factor_per_cm3": {"300 K": 7e+20, "600 K": 1e+21, "900 K": 1e+21}, "seebeck_coefficient_at_that_power_factor_microvolt_per_K": {"300 K": 84, "600 K": 144, "900 K": 208}, "with_a_coefficient_of_at_least_100_microvolt_per_K": {"highest_power_factor_over_relaxation_time_1e10_W_per_m_K2_s": {"300 K": 18}, "doping_at_that_power_factor_per_cm3": {"300 K": 4e+20}, "seebeck_coefficient_at_that_power_factor_microvolt_per_K": {"300 K": 101}}, "gap_of_these_bands_eV": 0.55}, "ground_state": {"method": "r²SCAN", "program": "dft", "energy_above_hull_meV_per_atom": 18, "magnetic_order": "none"}, "notes_on_the_results": {"notes": ["The undoped crystal's own electrons and holes change the coefficient by 10 μV/K or more up to 10¹⁸ per cm³ at 600 K and up to 10²⁰ at 900 K, and the second set's often at heavier doping and lower temperature too. Those values hang on the gap, and on giving electrons and holes the same relaxation time.", "The bands have a gap of 0.55 eV, against a gap of 0.60 eV without spin–orbit coupling.", "Within 0.3 eV of their top, the valence bands have maxima at X (3 valleys), at Γ (one valley, 0.04 eV lower), at Γ (one valley, shared by 2 bands, 0.10 eV lower) and at X (3 valleys, 0.11 eV lower). Valleys with a barrier of under 15 meV between them count as one.", "The highest power factor is sought among the dopings of 10¹⁷ to 10²¹ per cm³ that give the coefficient the carriers' own sign, and leave the Fermi level within 0.5 eV of the gap. At 600 and 900 K it is still rising at one of those limits. At 300 K its coefficient is under 100 μV/K in size, so the carriers' own conduction of heat would leave a poor thermoelectric."]}, "run_times": {"this_property": ["r²SCAN+SOC single point with band energies, 4 runs (4 atoms, 7×7×7 k-mesh): from 7 s (bands at 35 k-points) to 12 s (bands at 102 k-points) on 4 vCPUs, summing to 37 s.", "BoltzTraP2, band interpolation and Boltzmann transport (4 atoms, 8 bands, 143 irreducible k-points): 22 s on 4 vCPUs (Intel Xeon).", "BoltzTraP2, band interpolation and search for valleys (4 atoms, 8 bands, 143 irreducible k-points): 24 s on 4 vCPUs (Intel Xeon).", "Together these used 5.5 vCPU-minutes."]}}